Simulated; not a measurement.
{"formula": "NdScO3", "space_group": "Pnma", "property": "elastic stiffness", "method": {"name": "r²SCAN, from the stresses under strains of about 1% with the atoms relaxed, at 0 K", "program": "our DFT code", "known_error": "In our tests of r²SCAN on semiconductors and insulators without moments, the bulk modulus was typically 6% from the measured one (167 crystals), and the shear modulus 4%, mostly too high (57)."}, "notes": ["The constants are the independent ones, in Voigt's notation, with x along a and y in the plane of a and b.", "The first three moduli are a polycrystal's, as Hill's means of Reuss's and Voigt's bounds, and they give the sound speeds and the Debye temperature. The hydrostatic bulk modulus is a single crystal's, in the limit of zero pressure. The minimum conductivity is Cahill's estimate of what vibrations alone would carry in the same solid fully disordered, at high temperature, and isn't the crystal's.", "An elastically stable crystal can still have unstable vibrations.", "With 4f held in the core, any softening from those electrons' order or their response to a strain is left out. In our tests on 19 such crystals of trivalent lanthanides, eight of them elements, the bulk modulus was typically 4% from the measured one.", "The remaining notes are on the crystal's structure and ground state.", "Nd is calculated as trivalent, with its 4f electrons held in the core, so their moment and levels are left out. Its PAW file is pslibrary's, regenerated with an added f projector that was set by agreement with VASP.", "The gap in r²SCAN is usually too narrow, but the 4f levels that are left out, above all Pr's and Tb's, can really lie inside a wide gap, and make the real one narrower still."], "values": {"bulk_modulus_GPa": 174, "shear_modulus_GPa": 88.4, "young_modulus_GPa": 227, "poisson_ratio": 0.28, "elastically_stable": true, "elastic_constants_GPa": {"C11": 288, "C12": 116, "C13": 131, "C22": 265, "C23": 115, "C33": 294, "C44": 89.9, "C55": 85.8, "C66": 107}, "density_g_per_cm3": 6.07, "hydrostatic_bulk_modulus_GPa": 174, "bulk_modulus_bounds_GPa": [174, 174], "shear_modulus_bounds_GPa": [87.9, 88.9], "universal_anisotropy_index": 0.06, "bulk_over_shear_modulus": 1.97, "young_moduli_along_x_y_z_GPa": [211, 202, 217], "linear_compressibilities_along_x_y_z_per_TPa": [1.78, 2.24, 1.74], "longitudinal_sound_speed_km_per_s": 6.93, "transverse_sound_speed_km_per_s": 3.81, "mean_sound_speed_km_per_s": 4.25, "debye_temperature_K": 539, "minimum_lattice_thermal_conductivity_W_per_m_K": 1.5}, "measured": ["The measured elastic constants include C₁₁ = 307 GPa, C₁₂ = 130.3 GPa, C₁₃ = 146.7 GPa, C₃₃ = 307.9 GPa, C₄₄ = 89.5 GPa and C₆₆ = 107.8 GPa, by resonant ultrasound spectroscopy, on a single crystal (Pestka et al., AIP Advances, 2011). In this crystal's measurements the axes have been renamed where needed, so that they should be the calculated cell's. The papers may name them otherwise.", "Crystals usually soften as they warm, so a modulus that is measured at room temperature tends to lie below the true one at 0 K.", "Measured: density 6.122 g/cm³ (perovskite, from unit-cell volume)."], "structure": {"cell": {"a": 5.8, "b": 8.019, "c": 5.578}, "sites": [["Nd", "4c", 0.0565, 0.25, 0.4844], ["Sc", "4a", 0, 0, 0], ["O", "4c", 0.4603, 0.25, 0.6081], ["O", "8d", 0.2001, 0.5571, 0.699]], "relaxed_in": "r²SCAN", "starting_structure": "a measured one from the Crystallography Open Database"}, "ground_state": {"method": "r²SCAN", "program": "our DFT code", "energy_above_hull_meV_per_atom": 0, "magnetic_order_without_4f_moments": "none"}, "run_times": {"this_property": ["Our DFT code, r²SCAN relaxation in a fixed cell for the elastic constants, 7 runs (20 atoms, 72 k-points): from 13 s to 25 s (both of those: 4 steps) on 16 vCPUs (AMD EPYC), summing to 2.1 min."]}}